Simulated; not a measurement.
{"formula": "CuCr2O4", "space_group": "I4_1/amd", "property": "phonon spectrum", "method": {"name": "harmonic phonons by finite displacements in r²SCAN+U", "program": "The DFT code for the forces and phonopy 4.13 for the interpolation, with our own scripts for the force constants and sums", "known_error": "In our tests of r²SCAN on magnetic insulators, mostly with a U, the highest optical frequency at Γ, without any longitudinal shift, was typically 1% from the measured one and at worst 35% (17 crystals), and the entropy, which lacks the spins' part, up to 22% too low (4)."}, "notes": ["The force constants are from frozen waves at 4 distinct wavevectors, on a superlattice that is at least 11 Å across.", "The sums over the modes are given whether or not the crystal survives to each temperature, and leave out anharmonicity, thermal expansion and the spins' part.", "The forces are those of its calculated ferrimagnetic order at 0 K.", "An instability between the calculated wavevectors could be missed, as could a weak one to a uniform strain.", "The Debye temperature is that of a Debye spectrum with the same mean frequency, and can lie far from the usual one, which rests on the sound waves.", "The dispersion's lines are in the reciprocal axes of the conventional cell, and run from Γ up to the wave that doubles the primitive cell. A point with * is interpolated, which is least sure for the lowest branches, and can make a real mode imaginary. Without the LO–TO splitting, its longitudinal modes may be too low at ζ = 0, and any interpolated point is less sure.", "Wavevectors q are in the reciprocal axes of the conventional cell.", "The remaining notes are on the crystal's structure and ground state.", "r²SCAN binds monovalent Cu in oxides too weakly against divalent Cu and the metal, by about 0.1 eV for each Cu atom in our test against measurement. So it makes Cu₂O unstable against CuO and Cu, though the real one is stable.", "r²SCAN+U can choose the wrong magnetic order, or give one to a crystal that really has none."], "caution": "Some of these results are doubtful; see the notes after them.", "values": {"has_imaginary_modes": false, "highest_frequency_cm-1": 639, "optical_frequencies_at_gamma_cm-1": [70, 88, 180, 180, 187, 187, 188, 198, 198, 301, 325, 355, 374, 374, 431, 431, 431, 440, 447, 460, 461, 462, 462, 482, 482, 486, 486, 491, 491, 493, 516, 564, 564, 566, 566, 581, 603, 618, 639], "frequencies_at_zone_boundary_cm-1": {"q = (1/2, 1/2, 0)": [58, 58, 149, 149, 152, 152, 173, 173, 245, 245, 257, 257, 277, 277, 295, 295, 390, 390, 436, 436, 453, 453, 468, 468, 473, 473, 483, 483, 484, 484, 512, 512, 535, 535, 558, 558, 567, 567, 586, 586, 611, 611], "q = (1/2, 0, 1/2)": [61, 82, 114, 123, 144, 170, 170, 173, 187, 243, 245, 264, 268, 279, 315, 351, 353, 426, 431, 434, 447, 453, 464, 464, 466, 470, 471, 477, 490, 495, 499, 516, 530, 544, 549, 551, 554, 562, 597, 610, 619, 621], "q = (0, 0, 1)": [85, 85, 141, 141, 144, 144, 173, 173, 252, 252, 253, 253, 268, 268, 289, 289, 398, 398, 440, 440, 453, 453, 460, 460, 460, 460, 484, 484, 484, 484, 514, 514, 539, 539, 558, 558, 566, 566, 591, 591, 621, 621]}, "dispersion_cm-1": {"(ζ, 0, 0)": {"ζ = 0": [0, 0, 0, 70, 88, 180, 180, 187, 187, 188, 198, 198, 301, 325, 355, 374, 374, 431, 431, 431, 440, 447, 460, 461, 462, 462, 482, 482, 486, 486, 491, 491, 493, 516, 564, 564, 566, 566, 581, 603, 618, 639], "ζ = 1/2*": [64, 77, 109, 137, 156, 166, 172, 173, 203, 207, 217, 254, 261, 310, 334, 343, 350, 424, 430, 444, 446, 455, 460, 463, 464, 473, 475, 476, 485, 489, 502, 526, 532, 533, 536, 550, 555, 583, 595, 596, 614, 622], "ζ = 1": [85, 85, 141, 141, 144, 144, 173, 173, 252, 252, 253, 253, 268, 268, 289, 289, 398, 398, 440, 440, 453, 453, 460, 460, 460, 460, 484, 484, 484, 484, 514, 514, 539, 539, 558, 558, 566, 566, 591, 591, 621, 621]}, "(ζ, ζ, 0)": {"ζ = 0": [0, 0, 0, 70, 88, 180, 180, 187, 187, 188, 198, 198, 301, 325, 355, 374, 374, 431, 431, 431, 440, 447, 460, 461, 462, 462, 482, 482, 486, 486, 491, 491, 493, 516, 564, 564, 566, 566, 581, 603, 618, 639], "ζ = 1/4*": [56, 61, 89, 105, 145, 173, 173, 188, 193, 199, 215, 218, 291, 321, 330, 342, 373, 434, 436, 439, 449, 451, 461, 461, 465, 470, 473, 479, 482, 485, 496, 506, 507, 533, 557, 558, 569, 575, 578, 598, 612, 631], "ζ = 1/2": [58, 58, 149, 149, 152, 152, 173, 173, 245, 245, 257, 257, 277, 277, 295, 295, 390, 390, 436, 436, 453, 453, 468, 468, 473, 473, 483, 483, 484, 484, 512, 512, 535, 535, 558, 558, 567, 567, 586, 586, 611, 611]}, "(0, 0, ζ)": {"ζ = 0": [0, 0, 0, 70, 88, 180, 180, 187, 187, 188, 198, 198, 301, 325, 355, 374, 374, 431, 431, 431, 440, 447, 460, 461, 462, 462, 482, 482, 486, 486, 491, 491, 493, 516, 564, 564, 566, 566, 581, 603, 618, 639], "ζ = 1/2*": [73, 83, 83, 95, 149, 167, 167, 189, 189, 213, 213, 221, 297, 306, 341, 341, 377, 422, 434, 434, 435, 451, 460, 464, 469, 469, 479, 482, 486, 486, 497, 497, 524, 529, 550, 550, 577, 577, 584, 605, 616, 637], "ζ = 1": [85, 85, 141, 141, 144, 144, 173, 173, 252, 252, 253, 253, 268, 268, 289, 289, 398, 398, 440, 440, 453, 453, 460, 460, 460, 460, 484, 484, 484, 484, 514, 514, 539, 539, 558, 558, 566, 566, 591, 591, 621, 621]}}, "density_of_states": {"bin_width_cm-1": 40, "percent_of_modes": [0, 4, 2, 5, 9, 5, 5, 3, 5, 2, 6, 19, 10, 10, 7, 6]}, "mean_frequency_cm-1": 387, "mean_frequency_by_element_cm-1": {"Cu": 150, "Cr": 323, "O": 479}, "debye_temperature_of_the_mean_frequency_K": 743, "widest_gap_cm-1": 0, "zero_point_energy_meV_per_atom": 72.0, "vibrational_free_energy_meV_per_atom": {"50 K": 72, "100 K": 71, "200 K": 64, "298 K": 50, "600 K": -26, "1000 K": -183}, "vibrational_entropy_J_per_K_mol_atoms": {"50 K": 0.9, "100 K": 3.5, "200 K": 10.1, "298 K": 16.5, "600 K": 31.2, "1000 K": 43.3}, "isochoric_heat_capacity_J_per_K_mol_atoms": {"50 K": 2.0, "100 K": 5.9, "200 K": 13.7, "298 K": 18.4, "600 K": 23.0, "1000 K": 24.2}, "isochoric_specific_heat_at_298_K_J_per_g_K": 0.555, "mean_on_site_force_constant_N_per_m": {"Cu": 108, "Cr": 373, "O": 228}, "rms_displacement_along_one_axis_at_298_K_Å": {"Cu": 0.103, "Cr": 0.058, "O": 0.067}, "rms_displacement_along_one_axis_at_0_K_Å": {"Cu": 0.048, "Cr": 0.036, "O": 0.05}, "rms_displacement_by_axis_at_298_K_Å": {"Cu": {"c": 0.149, "perpendicular to c": 0.069}, "Cr": {"c": 0.059, "perpendicular to c": 0.057}, "O": {"c": 0.069, "perpendicular to c": 0.066}}}, "measured": ["Measured: heat capacity 148.08 J/(mol K) (298 K).", "Measured: standard entropy 129.8 J/(mol K) (298 K).", "Measured: standard entropy 31 cal/(mol K), or 18.5 J/(K·mol of atoms) (298 K)."], "structure": {"origin_choice": 2, "cell": {"a": 6.034, "c": 7.817}, "sites": [["Cu", "4a", 0, 0.75, 0.125], ["Cr", "8d", 0, 0, 0.5], ["O", "16h", 0, 0.0357, 0.2483]], "relaxed_in": "r²SCAN+U (U = 1 eV on Cr)", "starting_structure": "a measured one from the Crystallography Open Database"}, "ground_state": {"method": "r²SCAN+U", "program": "dft", "energy_above_hull_meV_per_atom": 15, "magnetic_order": "ferrimagnetic"}, "notes_on_the_results": {"notes": ["With so small a gap the electrons are smeared by 0.15 eV, as a metal's are, which can put some of them across it.", "The band gap in r²SCAN+U is too small for Born charges, so the LO–TO splitting is left out near Γ, and the top of each band of modes may be too low. So may the highest frequency, and any gap between the bands may be too wide or not be real.", "The zone's boundary is listed only where a wave doubles the cell. The softest mode there has 88% of its kinetic energy on Cu, and moves the atoms mostly along c. Cu moves furthest.", "The spectrum has no gap wider than 6 cm⁻¹.", "The remaining notes are on the crystal's structure and ground state.", "The gap depends on the magnetic order: on the k-points of the final runs in r²SCAN+U, an order with opposed spins at +4.4 meV per Cu or Cr atom has a gap about 0.4 eV wider than the given order's.", "The crystal has moments on Cu, which has no U, and in our tests on such compounds so narrow a gap in r²SCAN+U was typically a seventh of HSE06's."]}, "run_times": {"this_property": ["r²SCAN+U single point (14 atoms, 360 k-points, spin-polarised): 37 s on 4 vCPUs (AMD EPYC).", "r²SCAN+U single point, 34 runs (spin-polarised): from 39 s (14 atoms, 360 k-points) to 2.4 min (28 atoms, 180 k-points) on 16 vCPUs (AMD EPYC), summing to 57 min.", "phonopy, phonon spectrum and thermal properties from given force constants (14 atoms): 3 s on 4 vCPUs (Intel Xeon).", "phonopy, phonon density of states from given force constants (14 atoms): 2 s on 4 vCPUs (Intel Xeon).", "phonopy, phonon dispersion from given force constants (14 atoms): 2 s on 4 vCPUs (Intel Xeon).", "Together these used 15 vCPU-hours."]}}